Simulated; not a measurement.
{"formula": "Y2GeSi", "space_group": "Pmc2_1", "property": "optical response and colour of a metal", "method": {"name": "r²SCAN", "program": "dft", "known_error": "In our tests on 21 metals, its reflectance near 633 nm missed the measured one by 4 percentage points in the median, but by 19 to 28 in copper, TiN and AuAl₂, and in an earlier test by 38 in VN."}, "notes": ["The spectrum is that of independent particles, without local fields or spin–orbit coupling. The free electrons' damping isn't calculated, but taken as 0.1 eV. The transitions between bands are smeared by 0.1 eV, and their lifetimes, which would smooth peaks and dips, are left out.", "A reflectance is a flat surface's at normal incidence, and the colour is that of its mirror reflection in daylight. They and ε are means over polarisations. The film is free-standing and has that mean ε, and the sunlight is AM1.5G. The sphere is far smaller than the wavelength, and a value for a range is a mean over photon energy. The dip is the lowest clear local minimum from 390 to 750 nm, and its place is only rough.", "The lowest plasmon is taken as the first energy at which ε₁ rises through zero with an ε₂ under 2, or under 5 if that zero is sharp. The strongest peak of energy loss can lie far higher. Over 8 eV ε₁ often grazes zero, so the plasmon can be many eV wide, and another zero could have counted. Its energy hasn't been tested against measurement."], "structure": {"cell": {"a": 3.886, "b": 5.743, "c": 7.954}, "sites": [["Y", "2a", 0, 0.1313, 0], ["Y", "2b", 0.5, 0.3642, 0.3595], ["Ge", "2a", 0, 0.3848, 0.641], ["Si", "2b", 0.5, 0.1149, 0.7201]], "relaxed_in": "r²SCAN", "starting_structure": "a guess, made by putting other elements into another crystal's structure, and relaxing or resizing it with learned potentials"}, "values": {"unscreened_plasma_energy_of_free_electrons_eV": 3.63, "least_unscreened_plasma_energy_over_polarisations_eV": 2.25, "polarisation_of_plasmon_and_onset": "along a", "lowest_plasmon_eV": 14.94, "interband_onset_eV": null, "reflectance_percent": {"450 nm": 44, "550 nm": 43, "633 nm": 41, "650 nm": 41}, "permittivity_at_633_nm": {"ε1": 8.3, "ε2": 13}, "dip_in_reflectance": {"wavelength_nm": 620, "reflectance_percent": 40}, "interband_ε2": {"0.5 eV": 12, "0.75 eV": 23, "1 eV": 24, "1.25 eV": 14, "1.5 eV": 12, "2 eV": 13, "3 eV": 16, "5 eV": 11}, "colour_CIELAB": {"L*": 71, "a*": -2, "b*": -2, "C*": 3}, "sunlight_absorbed_by_an_opaque_piece_percent": 52, "daylight_through_a_10_nm_film_percent": 30, "width_of_hyperbolic_range_eV": 0.23, "absorption_of_a_small_sphere_in_water_um2_per_um3": {"400 to 700 nm": 12, "700 to 1350 nm": 7.2}, "mean_interband_ε2_from_800_to_2500_nm": 18}, "ground_state": {"method": "r²SCAN", "program": "dft", "energy_above_hull_meV_per_atom": 7, "magnetic_order": "none"}, "notes_on_the_results": {"notes": ["The free electrons' plasma energy is 3.63 eV (5.3 along a, 2.6 along b and 2.2 along c). The plasmon is given for light polarised along a, where the crystal conducts best. That polarisation's ε₁ first rises through zero at 1.49 eV, but with an ε₂ of 13 that is too damped to count as a plasmon. The lowest zero that is sharp, or has little loss, is the plasmon at 14.94 eV.", "Up to 8 eV, the mean ε₂ of the transitions between bands has local peaks of 29 at 0.9 eV and 16 at 3.1 eV. For light polarised along a, the ε₂ of the transitions between bands is already over 1 at 0.3 eV, the lowest energy that is looked at, so no onset is given. A clear window, in which it stays under 1 just above the plasmon, is looked for only where the plasmon lies under 5 eV.", "At 633 nm, depending on the polarisation, it reflects 36% along a, 41% along b and 45% along c, a contrast of 9 points.", "The absorption of a small sphere of it in water has no strong, clear peak between 0.5 and 5 eV, but rises to 44 μm² per μm³ by 5 eV. The sphere's plasmon needs ε₁ near −3.5 and a small ε₂.", "From 0.51 eV to 0.74 eV the crystal is hyperbolic: ε₁ is negative for one polarisation and positive for another, and in both larger in size than ε₂. The loss matters least at 0.64 eV, where ε is −49 + 22i along a, 31 + 24i along b and 20 + 14i along c. Its lower end is set by the positive ε₁, and just beyond it ε is 17 + 17i along b. Its upper end is set by the positive ε₁, and just beyond it ε is 21 + 23i along c."]}, "run_times": {"this_property": ["r²SCAN single point with independent-particle optics (8 atoms, 320 k-points, 160-point k-mesh for the optics, 113 bands, k·p interpolation between the k-points): 2.3 min on 4 vCPUs (Intel Xeon)."]}}